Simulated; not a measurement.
{"formula": "BaVO(H2PO4)(PO4)·H2O", "space_group": "P2_1/c", "property": "band gap", "method": {"name": "HSE06, without phonons or spin–orbit coupling", "program": "dft", "known_error": "In our tests on seven magnetic oxides of Ti or V, HSE06's gap was 0.9 to 2.2 eV wider than the measured one."}, "notes": ["The least direct gap is taken within one spin.", "Excitations within a partly filled d shell can absorb light far below this gap.", "Coordinates of k are in the reciprocal axes of the conventional cell.", "The remaining notes are on the crystal's structure and ground state.", "r²SCAN+U can choose the wrong magnetic order, or give one to a crystal that really has none.", "A U can give moments to a compound with one d electron that really has none, as it does the metal SrVO₃, and VO₂, whose ions really pair."], "caution": "The crystal's structure or ground state is in some doubt; see the notes after the results.", "structure": {"cell": {"a": 10.879, "b": 6.415, "c": 13.975, "beta": 127.23}, "sites": [["Ba", "4e", 0.2058, 0.1393, 0.0525], ["V", "4e", 0.1855, 0.0167, 0.3175], ["H", "4e", 0.0698, 0.6651, 0.9506], ["H", "4e", 0.1408, 0.6432, 0.0859], ["H", "4e", 0.3614, 0.6603, 0.4727], ["H", "4e", 0.38, 0.5833, 0.2262], ["P", "4e", 0.1595, 0.5026, 0.2632], ["P", "4e", 0.4622, 0.6182, 0.1148], ["O", "4e", 0.0172, 0.0127, 0.337], ["O", "4e", 0.0737, 0.0114, 0.1729], ["O", "4e", 0.0881, 0.743, 0.0186], ["O", "4e", 0.2005, 0.1785, 0.8503], ["O", "4e", 0.2166, 0.7014, 0.3416], ["O", "4e", 0.2345, 0.0256, 0.7], ["O", "4e", 0.3276, 0.0153, 0.52], ["O", "4e", 0.3815, 0.0323, 0.3374], ["O", "4e", 0.4379, 0.6542, 0.5633], ["O", "4e", 0.4675, 0.6479, 0.2293]], "relaxed_in": "r²SCAN+U (U = 1 eV on V)", "starting_structure": "a calculated one from the Materials Project"}, "values": {"band_gap_eV": 3.91, "gap_type": "indirect, but nearly direct", "valence_top_at": "zone-boundary point k = (0.5, 0, 0)", "conduction_bottom_at": "zone-boundary point k = (0.5, 0.5, −0.5)", "least_direct_gap_eV": 3.94, "least_direct_gap_at": "zone-boundary point k = (0.5, 0, 0)", "sizes_of_the_largest_moments_within_atomic_spheres_μB": {"V": 0.72, "O": 0.1}}, "ground_state": {"method": "r²SCAN+U", "program": "dft", "energy_above_hull_meV_per_atom": 0, "band_gap_eV": 2.21, "magnetic_order": "ferromagnetic", "kind_of_order_is_decided_in_this_method": false}, "notes_on_the_results": {"notes": ["Both edges belong to the majority spin.", "The remaining notes are on the crystal's structure and ground state.", "The magnetic order is undecided, since the lowest states are too close to rank with confidence."]}, "run_times": {"this_property": ["HSE06 single point with band energies (72 atoms, 12 k-points, bands at 6 k-points, spin-polarised): 78 s on 32 vCPUs (AMD EPYC)."]}}